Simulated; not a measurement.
{"formula": "La2MgCu4Al3", "space_group": "P-4m2", "property": "relaxed structure and formation energy", "method": {"name": "r²SCAN", "program": "dft", "known_error": "On alloys and other crystals with few anions or none in our tests, it missed measured formation enthalpies by 0.05 eV per atom and volumes by 1.5% on average. Its competing phases and elements may have used any of our builds. Put on one zero, their energies agreed within 0.13 meV per atom in nine of ten, but about one magnetic run in fifty ended in another state."}, "notes": ["A learned potential took the relaxation's first steps, and DFT finished it. No distortion of lower symmetry was looked for, except any that an order of spins or orbitals brings, so the crystal may be unstable against one.", "The hull is built from a list of measured and predicted phases of these elements, in the same method. Most of those were relaxed by a learned potential and then loosely by DFT, which in a few left the potential's cell as it was.", "In our tests the cohesive energies of 22 transition metals missed by 0.4 eV per atom on average, and a compound carries its elements' errors in proportion.", "The states at the Fermi level are averaged over about 0.1 eV.", "A label such as Cu1 counts that element's sites, in the structure's order.", "The formation energy is relative to double hcp La, hcp Mg, fcc Cu and fcc Al.", "Our list of phases has no other structure of this formula, so none was compared."], "structure": {"cell": {"a": 4.414, "c": 9.887}, "sites": [["La", "2g", 0, 0.5, 0.2655], ["Mg", "1a", 0, 0, 0], ["Cu", "1c", 0.5, 0.5, 0.5], ["Cu", "1d", 0, 0, 0.5], ["Cu", "2g", 0, 0.5, 0.8678], ["Al", "1b", 0.5, 0.5, 0], ["Al", "2g", 0, 0.5, 0.6218]], "relaxed_in": "r²SCAN", "before_relaxation": {"source": "a calculated one from the Alexandria database", "space_group": "P-4m2", "cell": {"a": 4.399, "c": 10.073}, "sites": [["La", "2g", 0, 0.5, 0.265], ["Mg", "1a", 0, 0, 0], ["Cu", "1c", 0.5, 0.5, 0.5], ["Cu", "1d", 0, 0, 0.5], ["Cu", "2g", 0, 0.5, 0.8655], ["Al", "1b", 0.5, 0.5, 0], ["Al", "2g", 0, 0.5, 0.6227]]}}, "values": {"formation_energy_eV_per_atom": -0.325, "energy_above_hull_meV_per_atom": 49, "cohesive_energy_eV_per_atom": 3.92, "band_gap_eV": 0.0, "states_at_fermi_level_per_eV_per_atom": 0.67, "unenhanced_sommerfeld_coefficient_mJ_per_K2_per_mol_of_atoms": 1.59, "density_g_per_cm3": 5.49, "volume_Å3_per_atom": 19.27, "magnetic_order": "none", "dimensions_of_bonding": 3, "is_polar": false, "nearest_neighbours_Å": {"Cu–Al": 2.43, "Mg–Cu": 2.56, "La–Cu": 3.2}, "neighbours": {"La": "8 Cu (4 at 3.20 and 4 at 3.39 Å), 7 Al (4 at 3.31, 2 at 3.43 and 1 at 3.52 Å) and 2 Mg at 3.43 Å", "Mg": "4 Cu at 2.56 Å, 4 Al at 3.12 Å and 4 La at 3.43 Å", "Cu1 and Cu2": "4 Al at 2.51 Å, 4 Cu at 3.12 Å and 4 La at 3.20 Å", "Cu3": "3 Al (1 at 2.43 and 2 at 2.56 Å), 2 Mg at 2.56 Å and 4 La at 3.39 Å", "Al1": "4 Cu at 2.56 Å, 4 Mg at 3.12 Å and 4 La at 3.43 Å [distorted cuboctahedron]", "Al2": "5 Cu (1 at 2.43 and 4 at 2.51 Å) and 5 La (4 at 3.31 and 1 at 3.52 Å)"}, "shortest_distances_of_other_pairs_Å": {"Al–Al": 3.94}, "lowest_mixture_of_other_formulas": [{"formula": "La2Cu5Al5", "space_group": "Pmmm", "share_of_atoms": 0.7, "formation_energy_eV_per_atom": -0.451, "structure_is_from": "Alexandria"}, {"formula": "LaMg2Cu", "space_group": "Cmcm", "share_of_atoms": 0.2, "formation_energy_eV_per_atom": -0.171, "structure_is_from": "OQMD"}, {"formula": "LaCu2", "space_group": "P6/mmm", "share_of_atoms": 0.075, "formation_energy_eV_per_atom": -0.195, "structure_is_from": "the Materials Project"}, {"formula": "LaCuAl", "space_group": "Pnma", "share_of_atoms": 0.025, "formation_energy_eV_per_atom": -0.386, "structure_is_by_analogy": true}], "energy_above_that_mixture_meV_per_atom": 49}, "notes_on_the_results": {"notes": ["No lower state came from starting with parallel or opposed spins."]}, "run_times": {"relaxation_and_ground_state": ["The learned potential PET-MAD, first guess at the structure, which DFT may not use (10 atoms): 11 s on 4 vCPUs (AMD EPYC).", "r²SCAN single point, 8 runs (10 atoms): from 13 s (192 k-points, light settings) to 48 s (192 k-points, spin-polarised, light settings) on 4 vCPUs (AMD EPYC), summing to 3.3 min.", "r²SCAN single point, 4 runs (20 atoms, spin-polarised, light settings): from 20 s (98 k-points) to 28 s (96 k-points) on 16 vCPUs (AMD EPYC), summing to 96 s.", "r²SCAN relaxation (10 atoms, 196 k-points, 6 steps): 33 s on 4 vCPUs (AMD EPYC).", "r²SCAN single point with band energies (10 atoms, 256 k-points, bands at 126 k-points): 14 s on 16 vCPUs (AMD EPYC).", "Together these used 46 vCPU-minutes."]}}